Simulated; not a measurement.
{"formula": "K2Te", "space_group": "Fm-3m", "property": "relaxed structure and ground state", "method": {"name": "LAK", "program": "VASP 6.6.1", "in_general": "The crystal is relaxed with density functional theory in VASP, a plane-wave PAW code, using LAK, a meta-GGA functional, with spin. DFT starts from a learned potential's guess (PET-MAD or PET-OMat) where that lies near the starting structure, and from the starting structure too where the guess goes far. A few collinear magnetic orders are tried wherever a moment survives, and the relaxation keeps the starting symmetry unless such an order lowers it. All this is at 0 K, for perfectly ordered crystals, without zero-point energy, spin–orbit coupling, a Hubbard U or long-range dispersion forces. VASP gives the energies, forces and stresses, and our own optimiser moves the atoms and the cell, with the stress corrected for the finite cutoff.", "caveats": ["Spin–orbit coupling, which is left out, may narrow this gap. In our tests on 257 tellurides, pooled over methods from PBE and r²SCAN to hybrids and G₀W₀, it took 0.2 eV off the gap in the median, and up to 0.6."]}, "values": {"volume_Å3_per_atom": 45.58, "density_g_per_cm3": 2.5, "formation_energy_eV_per_atom": -1.184, "band_gap_eV": 2.5, "least_direct_gap_eV": 2.56, "magnetic_order": "none"}, "structure": {"cell": {"a": 8.178}, "sites": [["K", "8c", 0.25, 0.25, 0.25], ["Te", "4a", 0, 0, 0]], "relaxed_in": "LAK", "starting_structure": "a measured one from the Crystallography Open Database", "before_relaxation": {"space_group": "Fm-3m", "cell": {"a": 8.152}, "sites": [["K", "8c", 0.25, 0.25, 0.25], ["Te", "4a", 0, 0, 0]]}}, "measured": ["Measured at an unlisted temperature: a = 8.152 Å (Zintl et al., Zeitschrift für Elektrochemie und angewandte physikalische Chemie 40, 588, 1934; COD 1011377). Cells that old were often given in kX units, and so may be 0.2% too short. The relaxed volume is 1.0% larger."], "notes_on_the_results": {"notes": ["Relaxed K₂Te: space group Fm-3m, 3 atoms in the primitive cell, 45.58 Å³ per atom, 2.50 g/cm³", "Neighbours: K has 4 Te at 3.54 Å [KTe₄ tetrahedron]. Te has 8 K at 3.54 Å [TeK₈ cube].", "Formation energy: −1.184 eV per atom, from bcc K (space group Im-3m) and trigonal Te (space group P3_121).", "Magnetism: no moments survive from a start with parallel spins.", "Band gap (LAK): 2.50 eV, indirect, from L to Γ. The least direct gap is 2.56 eV, at Γ. Spin–orbit coupling, which is left out, may narrow this gap. In our tests on 257 tellurides, pooled over methods from PBE and r²SCAN to hybrids and G₀W₀, it took 0.2 eV off the gap in the median, and up to 0.6."]}, "run_times": {"this_calculation": ["VASP, LAK single point (3 atoms, 4×4×4 k-mesh, spin-polarised, light settings): 55 s on 4 vCPUs (AMD EPYC).", "The learned potential PET-OMat, finite-difference Hessian to precondition DFT's relaxation, 2 runs (3 atoms): 9 to 12 s each on 4 vCPUs (AMD EPYC).", "VASP, LAK relaxation, 2 runs (3 atoms, 3 steps): 1.7 min (5×5×5 k-mesh) and 1.9 min (4×4×4 k-mesh) on 4 vCPUs (AMD EPYC).", "VASP, LAK single point with band energies (3 atoms, 4×4×4 k-mesh, bands at 45 k-points): 1.9 min on 4 vCPUs (AMD EPYC).", "Together these used 27 vCPU-minutes."]}}